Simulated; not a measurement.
{"formula": "RbTlSe5", "space_group": "Cm", "property": "electric field gradients and quadrupole couplings", "method": {"name": "r²SCAN+rVV10", "program": "dft", "known_error": "In our tests on 74 crystals, 83 quadrupole couplings of various elements lay typically 10% from the measured ones, and within 25% four times in five, though small ones can be far off."}, "notes": ["The gradients are for atoms at rest. Vzz is the tensor's principal value of largest size. A coupling is the size of eQVzz/h, for the isotope's tabulated quadrupole moment Q (Stone, IAEA, INDC(NDS)-0833, 2021). A site's number counts its element's sites in the structure's order.", "Spin–orbit coupling is left out, which can move the gradients at and beside Tl. In our tests it moved some heavy elements' by next to nothing, and Bi's in Bi₂Se₃ by over half.", "We haven't compared a gradient at Tl with measurement, so the known error doesn't cover it.", "The remaining notes are on the crystal's structure and ground state.", "Without spin–orbit coupling, a narrow gap in r²SCAN+rVV10 of a compound of Sb, Te, Hg or Tl can be too wide as well as too narrow."], "caution": "Some of these results are doubtful; see the notes after them.", "values": {"sites": {"Rb": {"Vzz_1e21_V_per_m2": -2.5, "asymmetry": 0.32, "Vzz_axis": "at 37° to its shortest bond (to Se)", "isotope": "87Rb", "quadrupole_coupling_size_MHz": 8.08, "highest_NQR_line_MHz": 4.11}, "Tl": {"Vzz_1e21_V_per_m2": -9.13, "asymmetry": 0.57}, "Se1": {"Vzz_1e21_V_per_m2": -63.7, "asymmetry": 0.04}, "Se2": {"Vzz_1e21_V_per_m2": 44.4, "asymmetry": 0.76}, "Se3": {"Vzz_1e21_V_per_m2": -47.4, "asymmetry": 0.88}}}, "structure": {"cell": {"a": 10.733, "b": 8.403, "c": 5.012, "beta": 116.44}, "sites": [["Rb", "2a", 0, 0, 0], ["Tl", "2a", 0.3706, 0, 0.7191], ["Se", "2a", 0.6782, 0, 0.3397], ["Se", "4b", 0.0863, 0.2748, 0.595], ["Se", "4b", 0.261, 0.2682, 0.0929]], "relaxed_in": "r²SCAN+rVV10", "starting_structure": "a calculated one from the Open Quantum Materials Database"}, "ground_state": {"method": "r²SCAN+rVV10", "program": "dft", "energy_above_hull_meV_per_atom": 17, "magnetic_order": "none"}, "notes_on_the_results": {"notes": ["Where the asymmetry is near 1, Vzz's sign and axis say little."]}, "run_times": {"this_property": ["r²SCAN+rVV10 single point with electric field gradients (7 atoms, 196 k-points): 31 s on 4 vCPUs (Intel Xeon)."]}}